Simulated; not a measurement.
{"formula": "MoSb4O12", "space_group": "I4/mmm", "property": "electric field gradients and quadrupole couplings", "method": {"name": "r²SCAN+U (U = 2.7 eV on Mo)", "program": "dft", "known_error": "In our tests on 74 crystals, none a known magnet or with a U, 83 quadrupole couplings lay typically 10% from the measured ones, but small ones can be far off, and in four salts with nearly degenerate d orbitals Fe's Mössbauer splittings were mostly 1.6 to 3 times too large."}, "notes": ["The gradients are for atoms at rest. Vzz is the tensor's principal value of largest size. A coupling is the size of eQVzz/h, for the isotope's tabulated quadrupole moment Q (Stone, IAEA, INDC(NDS)-0833, 2021). A site's number counts its element's sites in the structure's order.", "Spin–orbit coupling is left out, which can move the gradients at and beside Sb. In our tests it moved some heavy elements' by next to nothing, and Bi's in Bi₂Se₃ by over half.", "The gradients are those of the magnetic state, whose order, uneven filling of the orbitals or slight distortion can give a site a gradient or an asymmetry that the structure's symmetry forbids. Where it makes a site's atoms differ, the largest is given. An NQR line leaves out the hyperfine field of that order, which would split it.", "The remaining notes are on the crystal's structure and ground state.", "The gap in r²SCAN+U may be too narrow, but a U on Mo or W can also open a gap in a crystal that is really a metal.", "r²SCAN+U can choose the wrong magnetic order, or give one to a crystal that really has none."], "caution": "The crystal's structure or ground state is in some doubt; see the notes after the results.", "values": {"sites": {"Mo": {"Vzz_1e21_V_per_m2": -3.24, "asymmetry": 0.0, "isotope": "95Mo", "quadrupole_coupling_size_MHz": 1.72, "highest_NQR_line_MHz": 0.517}, "Sb": {"Vzz_1e21_V_per_m2": -13.8, "asymmetry": 0.71, "Vzz_axis": "towards a neighbouring O", "isotope": "121Sb", "quadrupole_coupling_size_MHz": 181, "highest_NQR_line_MHz": 50.1}, "O1": {"Vzz_1e21_V_per_m2": 14.7, "asymmetry": 0.32, "isotope": "17O", "quadrupole_coupling_size_MHz": 9.13, "highest_NQR_line_MHz": 2.69}, "O2": {"Vzz_1e21_V_per_m2": -12.7, "asymmetry": 0.52, "isotope": "17O", "quadrupole_coupling_size_MHz": 7.84, "highest_NQR_line_MHz": 2.24}}}, "structure": {"cell": {"a": 7.67, "c": 7.271}, "sites": [["Mo", "2a", 0, 0, 0], ["Sb", "8f", 0.25, 0.25, 0.25], ["O", "8h", 0.3087, 0.3087, 0], ["O", "16n", 0, 0.232, 0.1749]], "relaxed_in": "r²SCAN+U (U = 2.7 eV on Mo)", "starting_structure": "a calculated one from the Alexandria database"}, "ground_state": {"method": "r²SCAN+U", "program": "dft", "energy_above_hull_meV_per_atom": 72, "magnetic_order": "antiferromagnetic"}, "notes_on_the_results": {"notes": ["By Löwdin's projections, Sb's p orbital along the axis of Vzz holds 0.57 electrons, and the two across it 0.57 each on average. These counts move charge from anions to cations, so they compare only between sites with like neighbours, and to about 0.03 electron. In our tests an imbalance of under 0.2 electron followed the gradient poorly.", "The remaining notes are on the crystal's structure and ground state.", "The electrons with a U may settle in several states, and this is the lowest that a search found in this cell."]}, "run_times": {"this_property": ["r²SCAN+U single point with electric field gradients (34 atoms, 108 k-points, spin-polarised): 31 s on 16 vCPUs (AMD EPYC).", "r²SCAN+U single point (34 atoms, 108 k-points, spin-polarised): 41 s on 16 vCPUs (AMD EPYC).", "Together these used 19 vCPU-minutes."]}}